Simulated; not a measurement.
{"formula": "Hf3Zr3NbN8", "space_group": "R-3m", "property": "plasma frequency and Fermi velocity", "method": {"name": "r²SCAN", "program": "The DFT code and BoltzTraP2 26.3.1", "known_error": "In our tests on 28 metals, its plasma frequencies missed the measured ones by 13% in the median and were mostly too high, most of all in the magnets Fe and FeSn, at 1.7 and 2.6 times the measured."}, "notes": ["BoltzTraP2 interpolated the bands from 13131 irreducible k-points. The sums over the Fermi surface are at 300 K, without spin–orbit coupling. The plasma frequency is Drude's, unscreened. All electrons are taken to have one mean free path λ, which isn't calculated. Correlations that make electrons heavier are left out."], "structure": {"cell": {"a": 6.373, "c": 15.659}, "sites": [["Hf", "9d", 0.5, 0, 0.5], ["Zr", "9e", 0.5, 0, 0], ["Nb", "3b", 0, 0, 0.5], ["N", "6c", 0, 0, 0.247], ["N", "18h", 0.1612, 0.8388, 0.578]], "relaxed_in": "r²SCAN", "starting_structure": "a calculated one from the Alexandria database"}, "values": {"plasma_frequency_eV": 4.77, "rms_fermi_velocity_1e5_m_per_s": 6.02, "resistivity_times_mean_free_path_1e-16_ohm_m2": 14.2, "lowest_plasma_frequency_eV": 4.7, "highest_plasma_frequency_eV": 4.91, "resistivity_times_mean_free_path_along_best_axis_1e-16_ohm_m2": 13.7, "resistivity_times_mean_free_path_along_worst_axis_1e-16_ohm_m2": 14.5}, "ground_state": {"method": "r²SCAN", "program": "dft", "energy_above_hull_meV_per_atom": 51, "magnetic_order": "none"}, "notes_on_the_results": {"notes": ["The plasma frequency is 4.70 eV in the ab plane and 4.91 along c, with a root mean square of 4.77. On their own k-mesh, these sums have 0.29 states per eV and atom at the Fermi level.", "The resistivity times λ is 14.5 × 10⁻¹⁶ Ω m² in the ab plane and 13.7 along c, with a harmonic mean of 14.2."]}, "run_times": {"this_property": ["r²SCAN single point with band energies (15 atoms, 6×6×6 k-mesh, bands at 49 k-points): 14 s on 4 vCPUs (AMD EPYC).", "r²SCAN single point with band energies, 25 runs (15 atoms, 6×6×6 k-mesh): from 15 s (bands at 146 k-points) to 71 s (bands at 1,459 k-points) on 16 vCPUs, summing to 14 min.", "BoltzTraP2, band interpolation and Boltzmann transport, 5 runs (15 atoms, 6 bands): from 6 s (146 irreducible k-points) to 36 s (2,255 irreducible k-points) on 4 vCPUs (AMD EPYC), summing to 65 s.", "BoltzTraP2, band interpolation and Boltzmann transport, 2 runs (15 atoms, 6 bands): 2.9 min (6,181 irreducible k-points) and 14 min (13,131 irreducible k-points) on 32 vCPUs.", "Together these used 13 vCPU-hours."]}}